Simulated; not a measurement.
{"formula": "TaRuP", "space_group": "Pnma", "property": "phonon spectrum", "method": {"name": "harmonic phonons by finite displacements in r²SCAN", "program": "The DFT code for the forces and phonopy 4.13 for the interpolation, with our own scripts for the force constants and sums", "known_error": "In our tests on crystals that r²SCAN makes metals without moments, the entropy at 298 K was typically 2% from the measured one and at worst 13% too low (13 crystals), the highest optical frequency at Γ, without any longitudinal shift, typically 4% and at worst 14% (14), and the zone's boundary wasn't tested."}, "notes": ["The force constants are from frozen waves at 9 distinct wavevectors, on a superlattice that is at least 14 Å across.", "The electrons are smeared by 0.15 eV, which weakens any anomaly that comes from the Fermi surface.", "The sums over the modes are given whether or not the crystal survives to each temperature, and leave out anharmonicity, thermal expansion and the electrons' part.", "The k-points can move a metal's low modes far: in our tests a denser mesh raised one by half in one metal, and made a large imaginary one real in another.", "An instability that the Fermi surface causes between the calculated wavevectors could be missed, as could a weak one to a uniform strain.", "The Debye temperature is that of a Debye spectrum with the same mean frequency, and can lie far from the usual one, which rests on the sound waves.", "The dispersion's lines are in the reciprocal axes of the conventional cell, and run from Γ up to the wave that doubles the primitive cell. A point with * is interpolated, which is least sure for the lowest branches, and can make a real mode imaginary.", "Wavevectors q are in the reciprocal axes of the conventional cell.", "The values leave out spin–orbit coupling."], "caution": "Some of these results are doubtful; see the notes after them.", "values": {"has_imaginary_modes": false, "highest_frequency_cm-1": 425, "optical_frequencies_at_gamma_cm-1": [85, 107, 111, 115, 118, 125, 127, 133, 144, 145, 154, 170, 179, 180, 186, 188, 192, 199, 200, 238, 246, 328, 334, 356, 366, 372, 374, 380, 382, 386, 387, 388, 425], "frequencies_at_zone_boundary_cm-1": {"q = (0, 1/2, 0)": [63, 63, 101, 101, 116, 116, 117, 117, 132, 132, 137, 137, 161, 161, 166, 166, 182, 182, 189, 189, 231, 231, 249, 249, 324, 324, 345, 345, 386, 386, 390, 390, 398, 398, 403, 403], "q = (1/2, 0, 0)": [70, 70, 82, 82, 106, 106, 117, 117, 132, 132, 138, 138, 145, 145, 165, 165, 177, 177, 187, 187, 198, 198, 246, 246, 342, 342, 347, 347, 376, 376, 382, 382, 383, 383, 414, 414], "q = (0, 0, 1/2)": [70, 70, 74, 74, 103, 103, 123, 123, 126, 126, 136, 136, 140, 140, 173, 173, 184, 184, 195, 195, 195, 195, 244, 244, 330, 330, 359, 359, 372, 372, 386, 386, 389, 389, 407, 407], "q = (0, 1/2, 1/2)": [75, 75, 101, 101, 116, 116, 119, 119, 136, 136, 136, 136, 156, 156, 164, 164, 183, 183, 189, 189, 227, 227, 259, 259, 325, 325, 345, 345, 385, 385, 388, 388, 398, 398, 410, 410], "q = (1/2, 1/2, 0)": [84, 84, 84, 84, 120, 120, 120, 120, 127, 127, 127, 127, 164, 164, 164, 164, 181, 181, 181, 181, 244, 244, 244, 244, 335, 335, 335, 335, 390, 390, 390, 390, 403, 403, 403, 403], "q = (1/2, 0, 1/2)": [85, 85, 97, 97, 97, 97, 105, 105, 134, 134, 136, 136, 144, 144, 175, 175, 180, 180, 187, 187, 199, 199, 243, 243, 341, 341, 349, 349, 377, 377, 381, 381, 392, 392, 406, 406], "q = (1/2, 1/2, 1/2)": [88, 88, 88, 88, 121, 121, 121, 121, 127, 127, 127, 127, 166, 166, 166, 166, 180, 180, 180, 180, 247, 247, 247, 247, 335, 335, 335, 335, 388, 388, 388, 388, 407, 407, 407, 407]}, "dispersion_cm-1": {"(ζ, 0, 0)": {"ζ = 0": [0, 0, 0, 85, 107, 111, 115, 118, 125, 127, 133, 144, 145, 154, 170, 179, 180, 186, 188, 192, 199, 200, 238, 246, 328, 334, 356, 366, 372, 374, 380, 382, 386, 387, 388, 425], "ζ = 1/4*": [40, 44, 73, 82, 106, 107, 109, 119, 129, 129, 133, 144, 144, 152, 161, 179, 181, 181, 189, 192, 194, 201, 242, 246, 330, 340, 353, 358, 373, 375, 381, 381, 385, 385, 398, 424], "ζ = 1/2": [70, 70, 82, 82, 106, 106, 117, 117, 132, 132, 138, 138, 145, 145, 165, 165, 177, 177, 187, 187, 198, 198, 246, 246, 342, 342, 347, 347, 376, 376, 382, 382, 383, 383, 414, 414]}, "(0, ζ, 0)": {"ζ = 0": [0, 0, 0, 85, 107, 111, 115, 118, 125, 127, 133, 144, 145, 154, 170, 179, 180, 186, 188, 192, 199, 200, 238, 246, 328, 334, 356, 366, 372, 374, 380, 382, 386, 387, 388, 425], "ζ = 1/4*": [59, 73, 88, 100, 100, 104, 119, 123, 125, 130, 134, 144, 154, 158, 169, 170, 178, 179, 181, 187, 221, 224, 228, 242, 325, 329, 347, 355, 381, 383, 384, 385, 390, 395, 400, 408], "ζ = 1/2": [63, 63, 101, 101, 116, 116, 117, 117, 132, 132, 137, 137, 161, 161, 166, 166, 182, 182, 189, 189, 231, 231, 249, 249, 324, 324, 345, 345, 386, 386, 390, 390, 398, 398, 403, 403]}, "(0, 0, ζ)": {"ζ = 0": [0, 0, 0, 85, 107, 111, 115, 118, 125, 127, 133, 144, 145, 154, 170, 179, 180, 186, 188, 192, 199, 200, 238, 246, 328, 334, 356, 366, 372, 374, 380, 382, 386, 387, 388, 425], "ζ = 1/4*": [37, 37, 73, 89, 99, 104, 109, 119, 128, 129, 133, 141, 142, 153, 171, 178, 182, 183, 190, 193, 197, 199, 241, 246, 328, 333, 357, 363, 371, 374, 383, 387, 387, 388, 390, 421], "ζ = 1/2": [70, 70, 74, 74, 103, 103, 123, 123, 126, 126, 136, 136, 140, 140, 173, 173, 184, 184, 195, 195, 195, 195, 244, 244, 330, 330, 359, 359, 372, 372, 386, 386, 389, 389, 407, 407]}}, "density_of_states": {"bin_width_cm-1": 25, "percent_of_modes": [0, 0, 2, 8, 11, 12, 11, 11, 2, 7, 1, 0, 0, 9, 2, 16, 6, 0]}, "mean_frequency_cm-1": 225, "mean_frequency_by_element_cm-1": {"Ta": 126, "Ru": 196, "P": 354}, "debye_temperature_of_the_mean_frequency_K": 432, "widest_gap_cm-1": 64, "branch_groups": [{"branches": 24, "range_cm-1": [0, 259], "kinetic_energy_percent": {"Ta": 49, "Ru": 46}}, {"branches": 12, "range_cm-1": [323, 425], "kinetic_energy_percent": {"P": 90}}], "zero_point_energy_meV_per_atom": 41.9, "vibrational_free_energy_meV_per_atom": {"50 K": 42, "100 K": 39, "200 K": 24, "298 K": 0, "600 K": -115, "1000 K": -326}, "vibrational_entropy_J_per_K_mol_atoms": {"50 K": 2.1, "100 K": 8.1, "200 K": 19.4, "298 K": 27.8, "600 K": 44.2, "1000 K": 56.7}, "isochoric_heat_capacity_J_per_K_mol_atoms": {"50 K": 5.1, "100 K": 12.5, "200 K": 19.7, "298 K": 22.2, "600 K": 24.2, "1000 K": 24.7}, "isochoric_specific_heat_at_298_K_J_per_g_K": 0.213, "mean_on_site_force_constant_N_per_m": {"Ta": 193, "Ru": 256, "P": 237}, "rms_displacement_along_one_axis_at_298_K_Å": {"Ta": 0.06, "Ru": 0.056, "P": 0.059}, "rms_displacement_along_one_axis_at_0_K_Å": {"Ta": 0.029, "Ru": 0.031, "P": 0.041}, "rms_displacement_by_axis_at_298_K_Å": {"Ta": {"a": 0.056, "b": 0.069, "c": 0.053}, "Ru": {"a": 0.054, "b": 0.054, "c": 0.058}, "P": {"a": 0.06, "b": 0.057, "c": 0.059}}}, "structure": {"cell": {"a": 6.301, "b": 3.71, "c": 7.162}, "sites": [["Ta", "4c", 0.0244, 0.25, 0.1718], ["Ru", "4c", 0.1451, 0.25, 0.5636], ["P", "4c", 0.2677, 0.25, 0.8753]], "relaxed_in": "r²SCAN", "starting_structure": "a calculated one from the Materials Project"}, "ground_state": {"method": "r²SCAN", "program": "dft", "energy_above_hull_meV_per_atom": 0, "magnetic_order": "none"}, "notes_on_the_results": {"notes": ["The zone's boundary is listed only where a wave doubles the cell. The softest mode there has 76% of its kinetic energy on Ta and 19% on Ru. Ta moves furthest.", "It's calculated as a metal, without LO–TO splitting, so if the real crystal has a gap, the top of each band of modes may be too low."]}, "run_times": {"this_property": ["r²SCAN single point (12 atoms, 512 k-points): 37 s on 4 vCPUs (AMD EPYC).", "r²SCAN single point, 68 runs: from 16 s (12 atoms, 512 k-points) to 4.1 min (48 atoms, 128 k-points) on 16 vCPUs, summing to 91 min.", "phonopy, phonon spectrum and thermal properties from given force constants (12 atoms): 1 s on 4 vCPUs (AMD EPYC).", "phonopy, phonon density of states from given force constants (12 atoms): 1 s on 4 vCPUs (AMD EPYC).", "phonopy, phonon dispersion from given force constants (12 atoms): 1 s on 4 vCPUs (AMD EPYC).", "Together these used 24 vCPU-hours."]}}